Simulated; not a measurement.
{"material": "amorphous Zn₀.₉Zr₀.₁O₁.₁ on 4H-SiC", "family": "amorphous insulators on GaN and silicon carbide", "design": {"channel": "4H-SiC", "host": "Zn", "guest": "Zr", "share": 0.1, "nitrogen": 0}, "what": "one cell of amorphous Zn₀.₉Zr₀.₁O₁.₁", "formula": "Zn58Zr6O70", "method": "Quenched from the melt with the learned potential PET-MAD, which also gave the vibrations, and relaxed with its cell in r²SCAN (our DFT code). The gap with vibrations is from one snapshot, so its difference from the gap at rest is noisy. A gap is at Γ. It passes over one filled level for every 20 anions, and up to as many empty ones that are spread over fewer than ten atoms. The optical permittivity is from r²SCAN in VASP.", "check_against_measurements": {"summary": "Barriers for holes were compared with 18 photoemission values from three groups, mostly of simple oxides on GaN. A change of insulator within one group's values was 0.63 eV off, against 1.03 eV for predicting no change, but among the metal oxides alone it was hardly better than predicting no change. Barriers for electrons failed the same check (1.6 eV off, no better than no change), and oxynitrides, the interface's own dipole and the other properties are unchecked.", "properties": {"barrier for holes": {"bar": "missed, with an error in a change of 0.63 eV, where 0.5 was allowed and predicting no change gives 1.03", "least_change_taken_as_resolved": "0.65 eV"}}, "failed": {"barrier for electrons": "an error in a change of 1.63 eV, against a bar of 0.50 and 1.60 for predicting no change"}}, "known_limit": "Against 12 measured cases on GaN and SiC, ten of this method's conduction edges were within about 0.8 eV, as often high as low. MgO's was about 3 eV too low, and that of an oxide of Al and Ti 1.5 eV too high. So a change in the barrier for electrons between insulators was no better than predicting none.", "caveats": ["By our own rule, a cell is partly crystallised if its cations' strongest Bragg peak is over half a perfect crystal's. Glassy ones have 0.15 to 0.4 of it, and some lie between.", "The hybrid's gaps of these glasses can miss those of real films by about 2 eV either way. Silica's is 9.9 eV against a measured 8.9 (Afanas'ev and Stesmans, 2000), and MgO's barriers on GaN are 2.3 eV for holes and 0.1 for electrons, against a measured 1.2 and 2.8 (Supardan and colleagues, 2019)."], "quench_ps": 15.9, "partly_crystallised": false, "density_g_cm3": 5.459, "optical_permittivity_zz": 4.276, "gap_ev": {"r2scan": 1.585, "hse06": 2.789, "dielectric_dependent_pbe0": 3.357, "dielectric_dependent_pbe0_with_vibrations": 3.208}, "cations": {"Zn": {"anions_around": 4.103, "median_bond_angstrom": 1.993}, "Zr": {"anions_around": 5.833, "median_bond_angstrom": 2.127}}, "largest_force_left_ev_angstrom": 0.046, "structure_from_learned_potential": {"lattice_angstrom": [[11.866, 0.0, 0.0], [0.0, 11.866, 0.0], [0.0, 0.0, 11.866]], "sites_fractional": [["Zn", 0.7684, 0.3787, 0.7696], ["Zn", 0.2072, 0.8859, 0.7219], ["O", 0.2088, 0.5192, 0.2007], ["O", 0.5123, 0.2786, 0.5488], ["O", 0.2045, 0.8412, 0.5652], ["O", 0.4962, 0.5029, 0.1757], ["Zn", 0.7066, 0.8039, 0.1408], ["Zn", 0.0147, 0.0607, 0.4142], ["Zn", 0.4911, 0.8671, 0.5231], ["O", 0.367, 0.3093, 0.2433], ["O", 0.8654, 0.7391, 0.3789], ["Zn", 0.2634, 0.9124, 0.1878], ["O", 0.0055, 0.5949, 0.2445], ["Zn", 0.6831, 0.277, 0.9602], ["Zr", 0.2806, 0.7483, 0.4129], ["O", 0.1917, 0.801, 0.277], ["Zn", 0.8868, 0.1929, 0.8759], ["O", 0.6269, 0.7217, 0.2569], ["Zn", 0.2872, 0.0705, 0.0334], ["O", 0.057, 0.4125, 0.044], ["O", 0.646, 0.8409, 0.5202], ["O", 0.9808, 0.7265, 0.6459], ["O", 0.8954, 0.2796, 0.7341], ["Zn", 0.7192, 0.9675, 0.9102], ["O", 0.1834, 0.6843, 0.0173], ["O", 0.0029, 0.0387, 0.2454], ["O", 0.4571, 0.6897, 0.0404], ["Zn", 0.6397, 0.2094, 0.4664], ["Zn", 0.1388, 0.6753, 0.1898], ["O", 0.6004, 0.3062, 0.3148], ["O", 0.7788, 0.6687, 0.071], ["Zn", 0.9005, 0.8155, 0.5236], ["Zn", 0.4462, 0.1381, 0.5839], ["O", 0.2581, 0.0312, 0.7894], ["O", 0.3917, 0.1456, 0.4137], ["Zn", 0.09, 0.2514, 0.0253], ["Zn", 0.709, 0.0752, 0.235], ["Zn", 0.5178, 0.2717, 0.1745], ["Zn", 0.1319, 0.6883, 0.6119], ["O", 0.7372, 0.131, 0.8993], ["Zr", 0.4611, 0.0309, 0.3043], ["O", 0.1736, 0.0958, 0.4455], ["Zn", 0.684, 0.8438, 0.7055], ["Zn", 0.1005, 0.0612, 0.8393], ["O", 0.7702, 0.3285, 0.4728], ["Zn", 0.6337, 0.5797, 0.7512], ["Zn", 0.0176, 0.9888, 0.0916], ["Zn", 0.6405, 0.1386, 0.7475], ["O", 0.5547, 0.1052, 0.1685], ["Zn", 0.2754, 0.9875, 0.5078], ["O", 0.8935, 0.6026, 0.8738], ["Zn", 0.9884, 0.6191, 0.4067], ["Zn", 0.8591, 0.6134, 0.1966], ["Zn", 0.5241, 0.9726, 0.072], ["O", 0.9254, 0.5165, 0.5164], ["Zn", 0.3253, 0.7234, 0.9475], ["O", 0.5048, 0.5318, 0.6559], ["O", 0.4148, 0.7177, 0.5427], ["O", 0.8015, 0.8389, 0.8544], ["Zr", 0.4289, 0.9797, 0.7985], ["O", 0.8929, 0.9611, 0.4399], ["O", 0.8063, 0.2039, 0.2072], ["O", 0.1295, 0.3671, 0.5584], ["Zn", 0.767, 0.5336, 0.9767], ["O", 0.9761, 0.2018, 0.4965], ["Zn", 0.4704, 0.735, 0.2023], ["Zn", 0.9784, 0.4738, 0.9195], ["Zn", 0.2718, 0.2059, 0.7964], ["Zn", 0.9874, 0.371, 0.4674], ["O", 0.6196, 0.309, 0.7843], ["O", 0.3146, 0.0712, 0.2059], ["Zn", 0.1304, 0.1986, 0.565], ["Zn", 0.4958, 0.3713, 0.6783], ["O", 0.8219, 0.8995, 0.6404], ["Zr", 0.7722, 0.3399, 0.2987], ["O", 0.3713, 0.4599, 0.4394], ["O", 0.7754, 0.9381, 0.1886], ["O", 0.6289, 0.8687, 0.008], ["Zn", 0.2326, 0.4864, 0.5235], ["Zn", 0.4666, 0.2741, 0.8751], ["O", 0.6017, 0.9725, 0.7786], ["O", 0.378, 0.5836, 0.8608], ["O", 0.3876, 0.6591, 0.3211], ["O", 0.1343, 0.2544, 0.1949], ["Zn", 0.8477, 0.2101, 0.5892], ["Zn", 0.6958, 0.7336, 0.4073], ["Zn", 0.3528, 0.4959, 0.2712], ["Zn", 0.1871, 0.5188, 0.0315], ["O", 0.246, 0.2134, 0.9701], ["O", 0.9747, 0.8329, 0.0624], ["O", 0.7585, 0.4845, 0.2169], ["Zr", 0.4719, 0.5107, 0.0102], ["Zn", 0.052, 0.344, 0.7136], ["O", 0.9533, 0.3543, 0.3059], ["O", 0.3443, 0.8116, 0.801], ["Zn", 0.8907, 0.8998, 0.2888], ["O", 0.3775, 0.9042, 0.4021], ["Zn", 0.8783, 0.7489, 0.9643], ["O", 0.3221, 0.4331, 0.0074], ["O", 0.8122, 0.3787, 0.9366], ["Zn", 0.258, 0.4756, 0.8], ["Zn", 0.0691, 0.431, 0.2176], ["O", 0.1203, 0.1929, 0.7292], ["O", 0.5367, 0.3258, 0.0147], ["O", 0.2542, 0.5895, 0.6632], ["O", 0.7635, 0.5172, 0.6832], ["Zn", 0.2842, 0.3077, 0.106], ["O", 0.0725, 0.8948, 0.8179], ["Zn", 0.9292, 0.8586, 0.7536], ["O", 0.0058, 0.1237, 0.9625], ["Zn", 0.619, 0.5547, 0.267], ["Zn", 0.9764, 0.1992, 0.2351], ["O", 0.0965, 0.4649, 0.8065], ["O", 0.411, 0.9835, 0.6126], ["Zn", 0.1066, 0.8218, 0.9667], ["Zn", 0.7379, 0.9854, 0.5111], ["Zr", 0.4047, 0.6671, 0.7087], ["O", 0.4563, 0.1502, 0.7634], ["O", 0.4385, 0.8932, 0.1892], ["O", 0.6225, 0.0576, 0.3854], ["O", 0.5703, 0.7334, 0.7633], ["O", 0.6436, 0.571, 0.4356], ["O", 0.1556, 0.6294, 0.4544], ["O", 0.1798, 0.9487, 0.0484], ["O", 0.3553, 0.3478, 0.7707], ["Zn", 0.4872, 0.57, 0.4847], ["Zn", 0.4396, 0.3125, 0.4004], ["O", 0.7108, 0.1266, 0.5988], ["Zn", 0.9073, 0.5957, 0.7051], ["Zn", 0.7614, 0.4917, 0.5176], ["Zn", 0.585, 0.7334, 0.9324], ["O", 0.4211, 0.0162, 0.9598], ["Zn", 0.2425, 0.1784, 0.3061], ["O", 0.6157, 0.5584, 0.9168]]}, "structure_after_r2scan": {"lattice_angstrom": [[12.022, -0.046, -0.041], [-0.046, 11.867, -0.014], [-0.041, -0.014, 11.641]], "sites_fractional": [["Zn", 0.7728, 0.3847, 0.7705], ["Zn", 0.2131, 0.8856, 0.7274], ["O", 0.2058, 0.5188, 0.2041], ["O", 0.5167, 0.2796, 0.545], ["O", 0.2099, 0.837, 0.5694], ["O", 0.4928, 0.4976, 0.1781], ["Zn", 0.6961, 0.807, 0.1442], ["Zn", 0.0099, 0.0463, 0.4102], ["Zn", 0.49, 0.863, 0.5226], ["O", 0.3685, 0.3075, 0.2451], ["O", 0.8458, 0.6938, 0.3935], ["Zn", 0.2641, 0.9107, 0.1872], ["O", 0.0033, 0.5971, 0.25], ["Zn", 0.6847, 0.2846, 0.9568], ["Zr", 0.2794, 0.7448, 0.4165], ["O", 0.1911, 0.8035, 0.2802], ["Zn", 0.8864, 0.1909, 0.8724], ["O", 0.6207, 0.7213, 0.2605], ["Zn", 0.2935, 0.0756, 0.0322], ["O", 0.0526, 0.4156, 0.0459], ["O", 0.6431, 0.8394, 0.5239], ["O", 0.9825, 0.727, 0.639], ["O", 0.8964, 0.2826, 0.7333], ["Zn", 0.721, 0.9699, 0.9171], ["O", 0.1791, 0.6867, 0.0196], ["O", 0.0117, 0.0521, 0.2347], ["O", 0.4542, 0.6858, 0.0445], ["Zn", 0.6415, 0.2108, 0.4641], ["Zn", 0.1373, 0.6731, 0.1992], ["O", 0.6051, 0.3053, 0.3123], ["O", 0.788, 0.6803, 0.0833], ["Zn", 0.8967, 0.8065, 0.5068], ["Zn", 0.4474, 0.1374, 0.5823], ["O", 0.2651, 0.0337, 0.7876], ["O", 0.3875, 0.14, 0.4192], ["Zn", 0.0911, 0.2597, 0.0199], ["Zn", 0.7045, 0.0818, 0.2309], ["Zn", 0.5153, 0.2733, 0.1736], ["Zn", 0.1329, 0.6859, 0.6186], ["O", 0.7395, 0.1343, 0.9019], ["Zr", 0.4592, 0.031, 0.3048], ["O", 0.1686, 0.0842, 0.4432], ["Zn", 0.6895, 0.8486, 0.7026], ["Zn", 0.1068, 0.0602, 0.8355], ["O", 0.7743, 0.3295, 0.4715], ["Zn", 0.6331, 0.5801, 0.7555], ["Zn", 0.0368, 0.0101, 0.0766], ["Zn", 0.6459, 0.139, 0.7444], ["O", 0.5498, 0.1077, 0.1692], ["Zn", 0.2777, 0.985, 0.5078], ["O", 0.8984, 0.6131, 0.8764], ["Zn", 0.9923, 0.6028, 0.4183], ["Zn", 0.8498, 0.6308, 0.2286], ["Zn", 0.5231, 0.9769, 0.067], ["O", 0.9308, 0.5053, 0.5361], ["Zn", 0.3227, 0.7197, 0.9528], ["O", 0.5025, 0.5291, 0.6628], ["O", 0.4158, 0.7127, 0.5421], ["O", 0.8104, 0.85, 0.8537], ["Zr", 0.4365, 0.979, 0.7972], ["O", 0.8917, 0.9382, 0.4036], ["O", 0.8064, 0.2072, 0.2034], ["O", 0.1305, 0.3593, 0.5563], ["Zn", 0.7684, 0.5418, 0.9937], ["O", 0.9737, 0.1889, 0.4927], ["Zn", 0.4661, 0.7373, 0.2058], ["Zn", 0.9758, 0.4816, 0.9208], ["Zn", 0.2694, 0.2073, 0.7941], ["Zn", 0.9849, 0.3617, 0.4725], ["O", 0.6269, 0.3092, 0.7829], ["O", 0.3129, 0.0707, 0.2062], ["Zn", 0.1278, 0.1908, 0.5612], ["Zn", 0.5001, 0.3674, 0.6814], ["O", 0.8285, 0.899, 0.6266], ["Zr", 0.7709, 0.3441, 0.2937], ["O", 0.3669, 0.4565, 0.4428], ["O", 0.7644, 0.9487, 0.1688], ["O", 0.6213, 0.868, 0.0036], ["Zn", 0.2304, 0.4834, 0.5273], ["Zn", 0.4674, 0.258, 0.878], ["O", 0.6061, 0.9727, 0.7782], ["O", 0.3791, 0.5825, 0.8633], ["O", 0.381, 0.6574, 0.319], ["O", 0.1344, 0.2595, 0.1962], ["Zn", 0.8473, 0.2099, 0.5871], ["Zn", 0.6847, 0.7234, 0.4177], ["Zn", 0.3503, 0.4944, 0.2723], ["Zn", 0.1836, 0.5203, 0.032], ["O", 0.2422, 0.2155, 0.9697], ["O", 0.9739, 0.8523, 0.0774], ["O", 0.7561, 0.4891, 0.2105], ["Zr", 0.4705, 0.507, 0.0099], ["Zn", 0.0534, 0.3438, 0.7139], ["O", 0.9508, 0.3584, 0.3084], ["O", 0.3491, 0.8132, 0.8078], ["Zn", 0.905, 0.9181, 0.2337], ["O", 0.378, 0.9004, 0.4003], ["Zn", 0.8777, 0.7603, 0.9719], ["O", 0.3175, 0.4355, 0.0085], ["O", 0.8111, 0.3899, 0.9405], ["Zn", 0.261, 0.4707, 0.8049], ["Zn", 0.0635, 0.437, 0.2197], ["O", 0.1191, 0.1906, 0.7275], ["O", 0.5361, 0.3262, 0.0118], ["O", 0.2547, 0.5885, 0.6678], ["O", 0.7615, 0.5237, 0.6854], ["Zn", 0.2791, 0.3124, 0.1104], ["O", 0.0751, 0.8941, 0.819], ["Zn", 0.9336, 0.8582, 0.7451], ["O", 0.0102, 0.1286, 0.9559], ["Zn", 0.6164, 0.553, 0.2652], ["Zn", 0.9738, 0.2081, 0.2361], ["O", 0.1003, 0.4605, 0.8135], ["O", 0.4126, 0.9782, 0.6138], ["Zn", 0.1019, 0.8224, 0.9731], ["Zn", 0.7389, 0.9804, 0.4981], ["Zr", 0.4068, 0.6673, 0.7115], ["O", 0.4669, 0.1488, 0.7528], ["O", 0.4364, 0.8957, 0.184], ["O", 0.6213, 0.054, 0.3837], ["O", 0.5705, 0.7347, 0.7619], ["O", 0.6373, 0.56, 0.4374], ["O", 0.156, 0.6252, 0.4571], ["O", 0.1883, 0.9497, 0.0416], ["O", 0.359, 0.3429, 0.774], ["Zn", 0.4855, 0.5602, 0.4899], ["Zn", 0.4333, 0.3095, 0.4027], ["O", 0.7145, 0.1223, 0.5929], ["Zn", 0.9083, 0.5967, 0.7035], ["Zn", 0.7646, 0.4926, 0.5186], ["Zn", 0.5771, 0.7311, 0.9334], ["O", 0.4311, 0.0463, 0.9545], ["Zn", 0.2301, 0.1704, 0.3037], ["O", 0.6175, 0.5614, 0.9251]]}, "run_times": ["r²SCAN and HSE06 on the channel's crystal in our DFT code (8 atoms): 8 s on 16 vCPUs (Intel Xeon).", "melt, quench and vibrations of the glass with PET-MAD, 6 runs (134 atoms): 2,871 to 3,085 s each on 4 vCPUs (AMD EPYC).", "r²SCAN relaxation of the glass in our DFT code, 6 runs (134 atoms): 192 to 820 s each on 16 vCPUs (AMD EPYC, Intel Xeon).", "levels of the glass in our DFT code, once with HSE06 and twice with dielectric-dependent PBE0, 6 runs (134 atoms): 472 to 1,155 s each on 16 vCPUs (AMD EPYC, Intel Xeon).", "melt and quench of the insulator on the channel with PET-MAD, 10 runs (306 atoms): 1,119 to 6,105 s each on 16 vCPUs (AMD EPYC, Intel Xeon).", "r²SCAN relaxation of the stack in our DFT code, 10 runs (402 atoms): 207 to 806 s each on 16 vCPUs (AMD EPYC, Intel Xeon)."]}